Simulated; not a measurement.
{"formula": "HgZn3Se4", "space_group": "Pmn2_1", "property": "effective masses", "method": {"name": "r²SCAN+rVV10 without spin–orbit coupling or phonons, as the bare bands' conductivity masses, averaged over each edge's carriers at 300 K", "program": "The DFT code and BoltzTraP2 26.3.1", "known_error": "In our tests against HSE06 with spin–orbit coupling, r²SCAN's mean masses were 8% off for the electrons of 12 semiconductors and 13% off for the holes of nine, which were mostly too light."}, "notes": ["A carrier's mass is the harmonic mean over directions.", "The distance to the next band is the least at one k-point, among the states within 0.1 eV of the edge.", "Spin–orbit coupling on its heavy atoms can change the masses markedly.", "The remaining notes are on the crystal's structure and ground state.", "Without spin–orbit coupling, a narrow gap in r²SCAN+rVV10 of a compound of Sb, Te, Hg or Tl can be too wide as well as too narrow."], "structure": {"cell": {"a": 8.127, "b": 7.031, "c": 6.69}, "sites": [["Hg", "2a", 0, 0.1651, 0], ["Zn", "2a", 0, 0.8261, 0.4948], ["Zn", "4b", 0.2495, 0.3357, 0.4927], ["Se", "2a", 0, 0.161, 0.3953], ["Se", "2a", 0, 0.8109, 0.86], ["Se", "4b", 0.2364, 0.6579, 0.3583]], "relaxed_in": "r²SCAN+rVV10", "starting_structure": "a calculated one from the Alexandria database"}, "values": {"electron_mass_mₑ": 0.11, "electron_masses_by_direction_mₑ": {"along c": 0.099, "along a": 0.11, "along b": 0.12}, "electron_density_of_states_mass_mₑ": 0.1, "effective_density_of_conduction_states_at_300_K_per_cm3": 8.1e+17, "conduction_bottom_at": "Γ", "distance_to_the_next_conduction_band_eV": 0.95, "hole_mass_mₑ": 0.84, "hole_masses_by_direction_mₑ": {"along a": 0.57, "along b": 0.93, "along c": 1.4}, "hole_density_of_states_mass_mₑ": 1.0, "effective_density_of_valence_states_at_300_K_per_cm3": 2.6e+19, "valence_top_at": "Γ", "distance_to_the_next_valence_band_eV": 0.0}, "ground_state": {"method": "r²SCAN+rVV10", "program": "dft", "energy_above_hull_meV_per_atom": 15, "magnetic_order": "none"}, "run_times": {"this_property": ["r²SCAN+rVV10 single point with band energies, 6 runs (16 atoms, 36 k-points): from 12 s (bands at 36 k-points) to 55 s (bands at 320 k-points) on 16 vCPUs (AMD EPYC), summing to 3.6 min.", "BoltzTraP2, band interpolation and Boltzmann transport (16 atoms, 4 bands, 365 irreducible k-points): 12 s on 4 vCPUs (AMD EPYC).", "Together these used 59 vCPU-minutes."]}}